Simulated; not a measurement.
{"formula": "NbNi7Pt4", "space_group": "P-1", "property": "relaxed structure and formation energy", "method": {"name": "r²SCAN", "program": "dft", "known_error": "On magnetic metals in our tests, it missed measured formation enthalpies by 0.08 eV per atom and volumes by 2% on average. Its competing phases and elements may have used any of our builds. Put on one zero, their energies agreed within 0.13 meV per atom in nine of ten, but about one magnetic run in fifty ended in another state."}, "notes": ["A learned potential took the relaxation's first steps, and DFT finished it. No distortion of lower symmetry was looked for, except any that an order of spins or orbitals brings, so the crystal may be unstable against one.", "The values with spin–orbit coupling rest on a further run, with no atom moved and the spins started along c. All the others leave it out.", "The hull is built from a list of measured and predicted phases of these elements, in the same method. Most of those were relaxed by a learned potential and then loosely by DFT, which in a few left the potential's cell as it was.", "In our tests the cohesive energies of 22 transition metals missed by 0.4 eV per atom on average, and a compound carries its elements' errors in proportion.", "The states at the Fermi level are averaged over about 0.1 eV.", "A label such as Ni1 counts that element's sites, in the structure's order.", "The formation energy is relative to bcc Nb, ferromagnetic fcc Ni and fcc Pt.", "Our list of phases has no other structure of this formula, so none was compared.", "r²SCAN can give a metal moments that are too large, or that the real one lacks, and can choose the wrong order."], "values": {"formation_energy_eV_per_atom": -0.193, "energy_above_hull_meV_per_atom": 84, "cohesive_energy_eV_per_atom": 5.34, "band_gap_eV": 0.0, "states_at_fermi_level_per_eV_per_atom": 0.86, "unenhanced_sommerfeld_coefficient_mJ_per_K2_per_mol_of_atoms": 2.02, "density_g_per_cm3": 13.85, "volume_Å3_per_atom": 12.83, "magnetic_order": "ferromagnetic", "kind_of_order_is_decided_in_this_method": true, "net_moment_μB_per_formula_unit": 4.65, "formation_energy_with_spin_orbit_eV_per_atom": -0.188, "band_gap_with_spin_orbit_eV": 0.0, "states_at_fermi_level_with_spin_orbit_per_eV_per_atom": 0.88, "dimensions_of_bonding": 3, "is_polar": false, "nearest_neighbours_Å": {"Ni–Pt": 2.51, "Ni–Ni": 2.54, "Nb–Ni": 2.56}, "neighbours": {"Nb": "8 Ni at 2.56 to 2.63 Å and 4 Pt (2 at 2.64 and 2 at 2.66 Å) [cuboctahedron]", "Ni1": "6 Ni (2 at 2.57, 2 at 2.60 and 2 at 2.61 Å), 4 Pt (2 at 2.60 and 2 at 2.65 Å) and 2 Nb at 2.62 Å [cuboctahedron]", "Ni2 and Ni4": "6 Ni at 2.56 to 2.77 Å, 5 Pt at 2.56 to 2.75 Å and 1 Nb at 2.56 to 2.58 Å [cuboctahedron]", "Ni3": "4 Pt (1 at 2.51, 1 at 2.57 and 2 at 2.58 Å), 7 Ni at 2.54 to 2.69 Å and 1 Nb at 2.63 Å [cuboctahedron]", "Pt1 and Pt2": "8 Ni at 2.51 to 2.75 Å, 1 Nb at 2.64 to 2.66 Å and 3 Pt at 2.68 to 2.77 Å [cuboctahedron]"}, "lowest_mixture_of_other_formulas": [{"formula": "Ni3Pt", "space_group": "Pm-3m", "share_of_atoms": 0.667, "formation_energy_eV_per_atom": -0.09, "structure_is_from": "the Materials Project"}, {"formula": "NbNiPt2", "space_group": "Pmmn", "share_of_atoms": 0.333, "formation_energy_eV_per_atom": -0.651, "structure_is_by_analogy": true}], "energy_above_that_mixture_meV_per_atom": 84}, "structure": {"cell": {"a": 5.234, "b": 5.833, "c": 5.885, "alpha": 73.23, "beta": 78.5, "gamma": 63.95}, "sites": [["Nb", "1a", 0, 0, 0], ["Ni", "1d", 0.5, 0, 0], ["Ni", "2i", 0.0934, 0.1619, 0.3273], ["Ni", "2i", 0.258, 0.4974, 0.0017], ["Ni", "2i", 0.3363, 0.675, 0.32], ["Pt", "2i", 0.1593, 0.3467, 0.6821], ["Pt", "2i", 0.4138, 0.8224, 0.6688]], "relaxed_in": "r²SCAN", "before_relaxation": {"source": "a calculated one from the Alexandria database", "space_group": "P-1", "cell": {"a": 5.272, "b": 5.864, "c": 5.952, "alpha": 73.18, "beta": 78.61, "gamma": 64.26}, "sites": [["Nb", "1a", 0, 0, 0], ["Ni", "1d", 0.5, 0, 0], ["Ni", "2i", 0.0915, 0.1618, 0.3294], ["Ni", "2i", 0.2542, 0.4979, 0.0029], ["Ni", "2i", 0.3347, 0.6745, 0.3212], ["Pt", "2i", 0.1615, 0.3457, 0.6797], ["Pt", "2i", 0.4147, 0.8221, 0.67]]}}, "run_times": {"relaxation_and_ground_state": ["The learned potential PET-OMat, first guess at the structure, which DFT may not use (12 atoms): 6 s on 4 vCPUs (AMD EPYC).", "r²SCAN single point (12 atoms, 72 k-points, spin-polarised): 97 s on 4 vCPUs (Intel Xeon).", "r²SCAN single point, 45 runs: from 15 s (12 atoms, 336 k-points, light settings) to 4.2 min (24 atoms, 168 k-points, spin-polarised, light settings) on 16 vCPUs (Intel Xeon), summing to 76 min.", "r²SCAN relaxation, 5 runs (spin-polarised): from 70 s (12 atoms, 294 k-points, 5 steps) to 4.9 min (24 atoms, 324 k-points, 4 steps) on 16 vCPUs (Intel Xeon), summing to 14 min.", "r²SCAN single point (24 atoms, 168 k-points, spin-polarised, light settings): 10 min on 32 vCPUs (Intel Xeon).", "r²SCAN single point (24 atoms, 168 k-points, spin-polarised, light settings): 4.8 min on 16 vCPUs (Intel Xeon).", "r²SCAN single point with band energies, 2 runs (12 atoms, 648 k-points, bands at 382 k-points, spin-polarised): 2.4 to 4.7 min each on 16 vCPUs (Intel Xeon).", "r²SCAN single point with density of states (12 atoms, 140 k-points, 1,120-point k-mesh for the density of states, spin-polarised): 53 s on 16 vCPUs (Intel Xeon).", "r²SCAN+SOC single point with density of states (12 atoms, 140 k-points, 1,120-point k-mesh for the density of states): 6.5 min on 16 vCPUs (Intel Xeon).", "Together these used 35 vCPU-hours."]}}